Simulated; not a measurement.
{"formula": "Ag2CdGeS4", "space_group": "Pmn2_1", "property": "point defect", "of": {"defect": "Cd vacancy"}, "method": {"name": "r²SCAN supercell at one k-point, searched from several starting structures in PBEsol, corrected for its size, and set against HSE06's band edges", "program": "VASP 6.6.1, with our DFT code for the band edges and the permittivity, and pydefect 0.10.1 for the correction", "known_error": "This sort of defect wasn't checked systematically, but donors' levels deeper than 0.1 eV were 0.4 eV from measured ones on average, and anion vacancies' 0.6 eV; formation energies were 0.5 eV off for Schottky and Frenkel pairs, nearly all in halides, and a like calculation of neutral oxygen vacancies was 0.8 eV off."}, "notes": ["Charges from +4 to −2 were calculated, in a supercell of 48 atoms whose images lie 9.7 Å apart. There, at one mean-value k-point, away from Γ, VASP relaxed 44 defect structures with PBEsol, and then, with r²SCAN, the best at each charge that the defect held. A relaxation stops, often at its first step in the second functional, once it is predicted to gain under 4 meV more in the first or 8 meV in the second, and that gain is counted. One that runs out of steps may have up to 50 meV left. The size correction (after Kumagai and Oba) uses a static permittivity of 8.6 to 9.6 by axis.", "Only the nearest neighbours are listed, so longer bonds may be left out.", "The remaining notes are on the crystal's structure and ground state.", "r²SCAN puts Cu's and Ag's filled d levels too high, so such a compound's gap is typically 0.6 to 1.1 eV too narrow, and can close."], "caution": "Some of these results are doubtful; see the notes after them.", "structure": {"cell": {"a": 7.79, "b": 7.096, "c": 6.656}, "sites": [["Ag", "4b", 0.242, 0.1725, 0], ["Cd", "2a", 0, 0.3583, 0.4812], ["Ge", "2a", 0, 0.6734, 0.9847], ["S", "2a", 0, 0.3809, 0.8657], ["S", "2a", 0, 0.68, 0.319], ["S", "4b", 0.2317, 0.8308, 0.8778]], "relaxed_in": "r²SCAN", "starting_structure": "a calculated one from the Materials Project"}, "values": {"host_band_gap_eV": 1.76, "stable_charges": null, "transition_levels": [{"charges": "0/-1", "above_valence_band_eV": null, "below_conduction_band_eV": null}, {"charges": "-1/-2", "above_valence_band_eV": null, "below_conduction_band_eV": null}], "formation_energy_with_fermi_level_at_valence_band_top_eV": {"0": 1.51, "-1": null, "-2": null}, "formation_energy_with_fermi_level_in_mid_gap_eV": null, "growth_for_these_energies": {"favours_the_defect": "most", "chemical_potentials_from_elements_at_0_K_eV": {"Cd": -1.79}, "in_equilibrium_with": ["elemental S", "solid Ag₄CdGe₂S₇ from the Materials Project"]}, "opposite_growth": {"chemical_potentials_from_elements_at_0_K_eV": {"Cd": -0.97}, "in_equilibrium_with": ["elemental Ag", "elemental Ge", "solid CdS from the Materials Project"], "adds_to_formation_energy_eV": 0.81}, "unpaired_electrons": {"0": 0, "-1": 1, "-2": null}}, "ground_state": {"method": "r²SCAN", "program": "our DFT code", "energy_above_hull_meV_per_atom": 0, "magnetic_order": "none"}, "notes_on_the_results": {"notes": ["Aligned by the mean electrostatic potential, HSE06's valence-band top lies 0.47 eV below r²SCAN's, and its conduction-band bottom 0.22 eV above r²SCAN's, whose gap is 1.07 eV with the supercell's settings. Unless it is said below, a deep level stays put while those edges move, so its depth changes by that edge's shift.", "At a charge of −2, its 4 nearest S (at first 2.52 to 2.58 Å away) move by up to 0.3 Å inwards. At a charge of −1, with one unpaired electron, its 4 nearest S (at first 2.52 to 2.58 Å away) move by up to 0.3 Å inwards. At a charge of 0, one S atom nearby moves 1.1 Å towards the site, and then has 1 S at 2.07 Å and 1 Ge at 2.39 Å, while one other S atom moves 1.1 Å towards the site. At a charge of +1, with one unpaired electron and 44% of the atoms' spin on two S and one Ag, one S atom nearby moves 1.1 Å towards the site, and then has 1 S at 2.07 Å and 1 Ge at 2.39 Å, while one other S atom moves 1.1 Å towards the site.", "At a charge of +2 it or the atoms near it can rearrange, but the best such structure that was found seems to miss being stable by 0.11 eV (which isn't settled) where it comes nearest: one S atom nearby moves 2.7 Å, into the empty site, and then has 2 S at 2.04 to 2.07 Å.", "At a charge of +1 and 0 at least one starting structure didn't settle, or rearranged the whole cell, and is left out. At a charge of 0 or above, the vacancy's holes can bond the anions around it in many ways. So further starting structures brought those anions together, or moved one towards the empty site. The most promising new structures, if any, were also relaxed in r²SCAN, and count where it finds them clearly lower. A still lower one isn't ruled out.", "This method gives each carrier all of its band edge's move from r²SCAN to HSE06, or none of it, though a carrier may really take a part. Carriers that several atoms near the defect share are given none, which may leave the calculated state too low at a charge of +1 and −1. Carriers in a wide orbital are given all of it, which raises the calculated state by 0.5 eV at a charge of +3, and may be too much. So the energy at a charge of +3, +1 or −1 turns on that, and isn't settled. That leaves the list of stable charges and the levels (+1/0), (0/−1) and (−1/−2) unsettled.", "At a charge of −1 the search for a trapped hole found one that is bound, but only 23% of it lies on its leading atom.", "The energy at a charge of +1 turns on whether one of its orbitals shifts with a band edge from r²SCAN to HSE06, so neither that nor its levels are settled. With the Fermi level at the conduction-band bottom, Ag on Cd's site and a distant vacancy of Ag together seem to cost less, so there this vacancy may turn into such a pair. Whether a charge more positive than 0 is stable isn't known, since that turns on an energy that this method can't give.", "These numbers aren't settled, and are only for information. The charges that came out stable are +1, 0, −1 and −2. With the Fermi level at the valence-band top, the formation energy came out at 2.53 eV at a charge of +4, 2.18 eV at +3, 1.43 eV at +2, 1.32 eV at +1 and 1.88 eV at −1.", "With the Fermi level near enough to the conduction-band bottom its energy is below zero, so it would form until it had pushed the Fermi level back.", "Another form of this crystal is 3 meV per atom lower, so this one may be unstable to a distortion that this supercell can't hold.", "Separate calculations, on this crystal or similar ones, suggest that, at a charge of −2, the vacancy may have a lower structure than this search found, in which an atom of another element has left its own site for the empty one. So the values that this is estimated to change most aren't given, and others may be off by some tenths of an eV. The other values and notes are for the structures that were found, which may persist behind a barrier that wasn't calculated."]}, "run_times": {"this_property": ["Our DFT code, r²SCAN single point (16 atoms, 36 k-points): 12 s on 4 vCPUs (AMD EPYC).", "Our DFT code, HSE06 single point (16 atoms, 54 k-points): 1.9 min on 16 vCPUs (AMD EPYC).", "Our DFT code, r²SCAN single point with band energies (16 atoms, 54 k-points, bands at 4 k-points): 22 s on 4 vCPUs (AMD EPYC).", "Our DFT code, r²SCAN DFPT Γ-point phonons, permittivity and Born charges with their ground state (16 atoms, 72 k-points, 294-point k-mesh for the density and further k-points of its own for the field's response): 6.5 min on 16 vCPUs (Intel Xeon).", "pydefect, finite-size charge corrections, 54 runs: 2 to 3 s each on 4 vCPUs, summing to 1.9 min.", "Its runs, timed or not, include those on the perfect crystal, and any on an element, but not those behind its hull of competing phases."]}}